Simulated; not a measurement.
{"formula": "ScAuGa2", "space_group": "Cmcm", "property": "optical response and colour of a metal", "method": {"name": "r²SCAN", "program": "dft", "known_error": "In our tests on 21 metals, its reflectance near 633 nm missed the measured one by 4 percentage points in the median, but by 19 to 28 in copper, TiN and AuAl₂, and in an earlier test by 38 in VN."}, "notes": ["The spectrum is that of independent particles, without local fields or spin–orbit coupling. The free electrons' damping isn't calculated, but taken as 0.1 eV. The transitions between bands are smeared by 0.1 eV, and their lifetimes, which would smooth peaks and dips, are left out.", "A reflectance is a flat surface's at normal incidence, and the colour is that of its mirror reflection in daylight. They and ε are means over polarisations. The film is free-standing and has that mean ε, and the sunlight is AM1.5G. The sphere is far smaller than the wavelength, and a value for a range is a mean over photon energy.", "r²SCAN puts the filled d bands of Au too high, so any transitions from them begin too low, in a true metal by some tenths of an eV.", "The lowest plasmon is taken as the first energy at which ε₁ rises through zero with an ε₂ under 2, or under 5 if that zero is sharp. The strongest peak of energy loss can lie far higher. Over 8 eV ε₁ often grazes zero, so the plasmon can be many eV wide, and another zero could have counted. Its energy hasn't been tested against measurement."], "values": {"unscreened_plasma_energy_of_free_electrons_eV": 4.08, "least_unscreened_plasma_energy_over_polarisations_eV": 3.73, "polarisation_of_plasmon_and_onset": "along b", "lowest_plasmon_eV": 14.0, "interband_onset_eV": null, "reflectance_percent": {"450 nm": 56, "550 nm": 55, "633 nm": 56, "650 nm": 55}, "permittivity_at_633_nm": {"ε1": 4.5, "ε2": 27}, "interband_ε2": {"0.5 eV": 26, "0.75 eV": 21, "1 eV": 30, "1.25 eV": 31, "1.5 eV": 28, "2 eV": 27, "3 eV": 18, "5 eV": 7.7}, "colour_CIELAB": {"L*": 79, "a*": 1, "b*": 0, "C*": 1}, "sunlight_absorbed_by_an_opaque_piece_percent": 43, "daylight_through_a_10_nm_film_percent": 18, "width_of_hyperbolic_range_eV": 0.0, "absorption_of_a_small_sphere_in_water_um2_per_um3": {"400 to 700 nm": 11, "700 to 1350 nm": 4.2}, "mean_interband_ε2_from_800_to_2500_nm": 27}, "structure": {"cell": {"a": 4.292, "b": 10.034, "c": 6.529}, "sites": [["Sc", "4c", 0, 0.0833, 0.25], ["Au", "4c", 0, 0.7943, 0.25], ["Ga", "8f", 0, 0.3798, 0.0483]], "relaxed_in": "r²SCAN", "starting_structure": "a calculated one from the Alexandria database"}, "ground_state": {"method": "r²SCAN", "program": "dft", "energy_above_hull_meV_per_atom": 4, "magnetic_order": "none"}, "notes_on_the_results": {"notes": ["The free electrons' plasma energy is 4.08 eV (4.0 along a, 4.5 along b and 3.7 along c). The plasmon is given for light polarised along b, where the crystal conducts best. That polarisation's ε₁ first rises through zero at 0.76 eV, but with an ε₂ of 19 that is too damped to count as a plasmon. The lowest zero that is sharp, or has little loss, is the plasmon at 14.00 eV.", "Up to 8 eV, the mean ε₂ of the transitions between bands has a local peak of 33 at 1.2 eV. For light polarised along b, the ε₂ of the transitions between bands is already over 1 at 0.3 eV, the lowest energy that is looked at, so no onset is given. A clear window, in which it stays under 1 just above the plasmon, is looked for only where the plasmon lies under 5 eV.", "At 633 nm, by axis, ε is 12 + 20i along a, −0.37 + 32i along b and 2.4 + 28i along c. Depending on the polarisation, it reflects 49% along a, 61% along b and 58% along c, a contrast of 12 points.", "The absorption of a small sphere of it in water has no strong, clear peak between 0.5 and 5 eV, but rises to 60 μm² per μm³ by 5 eV. The sphere's plasmon needs ε₁ near −3.5 and a small ε₂.", "From 1.95 eV to 3.75 eV, ε₁ is negative for one polarisation and positive for another, and that is the widest of several such stretches. But to count as hyperbolic it has to be larger in size than ε₂ in both, and no such range is 0.05 eV wide. Within that stretch it comes nearest at 2.57 eV, where ε is 6.7 + 25i along a, −5.7 + 21i along b and 0.21 + 22i along c."]}, "run_times": {"this_property": ["r²SCAN single point with independent-particle optics (8 atoms, 480 k-points, 240-point k-mesh for the optics, 110 bands, k·p interpolation between the k-points): 62 s on 4 vCPUs (AMD EPYC)."]}}